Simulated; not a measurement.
{"formula": "Ca2TiIrO6", "space_group": "P2_1/c", "property": "Mössbauer parameters", "of": {"nucleus": "193Ir"}, "method": {"name": "r²SCAN", "program": "dft", "known_error": "These runs use the DFT code's usual PAW data, as the ground state did."}, "notes": ["The hyperfine field rests on the calculated magnetic order, leaves out its orbital and dipolar parts, which can be as large, and isn't given as a value. It has hardly been tested at this nucleus, and may be several times off.", "Spin–orbit coupling is left out, which can move the gradients at and beside Ir. In our tests it moved some heavy elements' by next to nothing, and Bi's in Bi₂Se₃ by over half.", "The gradients are those of the magnetic state, whose order, uneven filling of the orbitals or slight distortion can give a site a gradient or an asymmetry that the structure's symmetry forbids.", "The gradient at Ir depends on how its open d shell is filled, which spin–orbit coupling, left out here, can change. In our tests on four salts of Fe with nearly degenerate d orbitals, the splittings were mostly 1.6 to 3 times too large.", "The remaining notes are on the crystal's structure and ground state.", "Without a U, r²SCAN can turn an insulating oxide or halide with moments into a metal.", "The magnetic orders were compared without spin–orbit coupling, which is strong on Ir, and can change which is lowest.", "r²SCAN can give a metal moments that are too large, or that the real one lacks, and can choose the wrong order."], "values": {"sites": {"Ir": {"isomer_shift_mm_per_s": -1.06, "quadrupole_splitting_mm_per_s": -0.64, "Vzz_1e21_V_per_m2": -3.87, "asymmetry": 0.68, "Vzz_axis": "at 50° to its shortest bond (to O)", "contact_hyperfine_field_T": null}}}, "structure": {"cell": {"a": 5.37, "b": 5.498, "c": 9.342, "beta": 124.99}, "sites": [["Ca", "4e", 0.2616, 0.0495, 0.7503], ["Ti", "2a", 0, 0, 0], ["Ir", "2d", 0.5, 0, 0.5], ["O", "4e", 0.1644, 0.0215, 0.2472], ["O", "4e", 0.2456, 0.7104, 0.0442], ["O", "4e", 0.3359, 0.2038, 0.0424]], "relaxed_in": "r²SCAN", "starting_structure": "a calculated one from the Materials Project"}, "ground_state": {"method": "r²SCAN", "program": "dft", "energy_above_hull_meV_per_atom": 23, "magnetic_order": "ferromagnetic"}, "notes_on_the_results": {"notes": ["The parameters are for atoms at rest. Velocities are for the γ ray of 73 keV. The splitting has the sign of eQVzz, for the ground level's tabulated quadrupole moment Q of +751 mb (Stone, IAEA, INDC(NDS)-0833, 2021).", "At Ir, a coarser mesh of k-points changes the quadrupole splitting by 0.12 mm/s.", "At Ir the calculation gives a contact hyperfine field of −27.7 T, counted as positive along the crystal's net spin moment.", "By Löwdin's projections in the DFT code, Ir's d orbitals hold 7.01 electrons, and dxy + dx²−y² − (dxz + dyz)/2 − dz² is −0.06, with z along the axis of Vzz. These counts move charge from anions to cations, so they compare only between sites with like neighbours, and to about 0.03 electron. A positive imbalance makes Vzz more positive, but uneven p orbitals, which aren't counted, often outweigh it.", "The isomer shift is against Ir metal, from the density at the nucleus by a straight line that is fitted to the measured shifts of 7 sites. So few sites make the known error itself unsure, and five of them are complex ions, which we calculated in salts of our own choice.", "The remaining notes are on the crystal's structure and ground state.", "We don't give the band gap with spin–orbit coupling, which is in doubt."]}, "run_times": {"this_property": ["r²SCAN single point with electric field gradients (20 atoms, 840 k-points, spin-polarised): 3.4 min on 16 vCPUs (Intel Xeon).", "r²SCAN single point with electric field gradients on a coarser k-mesh as a check (20 atoms, 392 k-points, spin-polarised): 1.8 min on 16 vCPUs (Intel Xeon).", "r²SCAN single point (20 atoms, 480 k-points, spin-polarised): 84 s on 16 vCPUs (AMD EPYC).", "Together these used 1.8 vCPU-hours."]}}